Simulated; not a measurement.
{"material": "amorphous Ge₄₂As₂₈Se₃₀", "nominal_atomic_percent": {"As": 28.0, "Ge": 42.0, "Se": 30.0}, "how_its_cells_were_made": "A learned potential (a NEP) cooled 6 melts of about 100 atoms (starting temperature 1200 K) at 0.7 K/ps, under 0.3 GPa, and another, PET-MAD, annealed them. VASP, in r²SCAN+rVV10 without spin, then relaxed each glass's atoms and volume at 0 K. The melts were cooled under a load, which was chosen to bring six trial glasses near their measured densities. So fast a quench leaves more disorder than a real glass has, and the composition may really crystallise or unmix.", "cell": "Number 2 of 6. One cell's values scatter about the glass's.", "atoms_in_the_cell": {"As": 28, "Ge": 42, "Se": 30}, "structure": {"method": "A learned potential's quench, last relaxed in r²SCAN+rVV10 by our DFT code.", "cubic_cell_side_angstrom": 13.635, "positions_angstrom": {"As": [[9.69, 12.26, 11.13], [11.49, 6.15, 8.12], [1.36, 13.31, 7.99], [6.96, 12.53, 2.29], [2.02, 4.86, 5.76], [2.52, 2.52, 5.14], [4.28, 11.09, 3.87], [3.73, 11.3, 7.52], [7.9, 11.92, 12.8], [0.92, 8.76, 9.52], [8.21, 8.83, 9.19], [8.91, 12.46, 7.11], [5.32, 0.01, 6.0], [12.22, 2.47, 3.65], [3.93, 8.07, 5.99], [5.63, 9.09, 0.48], [11.94, 1.0, 13.4], [4.38, 5.19, 3.31], [8.51, 11.11, 3.57], [5.0, 7.76, 8.25], [1.82, 10.95, 4.11], [5.23, 10.17, 5.95], [1.72, 4.73, 8.26], [5.49, 7.21, 4.24], [2.97, 7.0, 11.28], [1.66, 13.04, 2.82], [7.81, 2.31, 13.29], [10.49, 0.64, 1.78]], "Ge": [[1.71, 6.0, 13.05], [10.24, 3.12, 12.29], [12.8, 2.8, 1.25], [12.06, 10.62, 1.87], [8.76, 8.3, 11.56], [6.01, 4.28, 9.04], [13.49, 0.45, 4.28], [12.86, 13.43, 9.12], [8.49, 3.11, 6.96], [10.73, 7.77, 4.26], [7.99, 9.0, 2.17], [9.41, 3.48, 3.21], [0.09, 13.03, 12.85], [6.09, 1.87, 9.69], [6.49, 0.68, 3.96], [5.43, 11.68, 0.24], [4.58, 8.91, 2.67], [2.28, 5.7, 1.9], [8.94, 5.19, 11.32], [1.55, 11.43, 6.47], [4.34, 2.15, 6.66], [1.62, 9.29, 0.34], [10.54, 0.21, 8.27], [6.95, 0.21, 7.88], [0.32, 6.77, 8.15], [10.65, 12.18, 2.99], [13.38, 4.49, 4.64], [3.29, 9.39, 9.01], [3.66, 8.92, 12.61], [8.4, 11.27, 9.21], [8.95, 9.81, 13.6], [0.14, 9.67, 7.37], [0.57, 11.53, 1.12], [0.73, 1.4, 6.39], [5.69, 1.27, 12.2], [7.12, 3.43, 1.84], [2.25, 2.6, 12.76], [11.45, 5.82, 5.64], [13.11, 3.13, 7.83], [10.27, 8.37, 7.88], [3.96, 5.78, 9.32], [8.39, 0.14, 0.71]], "Se": [[13.62, 5.81, 2.69], [11.57, 10.39, 7.84], [12.97, 11.82, 10.9], [8.28, 5.18, 8.85], [11.32, 9.99, 13.36], [7.12, 6.61, 12.08], [12.58, 9.12, 3.64], [1.61, 2.79, 1.43], [10.68, 6.89, 11.4], [8.7, 1.39, 4.47], [13.15, 1.99, 9.97], [2.16, 0.35, 12.07], [9.63, 7.15, 2.28], [5.65, 4.18, 6.61], [5.89, 5.51, 1.45], [2.28, 8.21, 2.44], [0.71, 4.2, 11.83], [5.22, 2.06, 2.53], [9.06, 8.59, 5.79], [6.19, 12.1, 9.4], [4.43, 3.4, 12.43], [9.1, 4.93, 5.34], [3.79, 1.75, 8.93], [0.39, 7.74, 5.95], [13.61, 7.66, 13.3], [9.38, 0.86, 10.31], [11.29, 4.49, 0.49], [11.85, 12.55, 5.03], [3.78, 10.66, 11.02], [10.88, 2.18, 6.97]]}}, "density": {"method": "The volume that VASP's r²SCAN+rVV10 gave after the learned potential's quench.", "known_error": "It was about 4% under the measured density in 32 chalcogenide glasses and films.", "g_per_cm3": 4.92}, "thermal_conductivity": {"method": "Calculated by the harmonic theory of Allen and Feldman, in r²SCAN+rVV10 without spin, by our plane-wave PAW DFT code. That relaxed the cell's atoms again at its volume, to 0.003 eV/Å, and found its force constants by perturbation theory, at 300 eV and Γ. They were interpolated to 4×4×4 wavevectors, with the long-ranged forces of the Born charges. A mode's diffusivity sums its couplings to the others by the heat flux, and we gave that sum's delta function a Gaussian's standard deviation of 0.48 meV, which is four spacings of the lower half of the modes. The modes have Bose–Einstein statistics, and the structure is frozen at every temperature. Anharmonicity, the long free paths of sound waves, any electrons' heat and a film's interfaces are left out.", "known_error": "It usually reads low, and it failed its check on changes. For about 35 chalcogenide glasses and films at room temperature, it gave a median of about 0.75 of the measured value, and 0.6 to 1.15 for eight in ten. Most bulk selenides read about 0.7, as did Ge₂Sb₂Te₅, the best-measured film, while one laboratory's films and two Te-rich glasses mostly read high. It followed the changes among bulk Ge–Ga–Se glasses, but among like tellurides it did worse than assuming none. Other temperatures are unchecked, and many such glasses soften or crystallise below 600 K.", "at_300_k_w_per_m_k": 0.232, "along_x_y_and_z_at_300_k_w_per_m_k": [0.208, 0.251, 0.239], "by_temperature_w_per_m_k": {"100 K": 0.203, "150 K": 0.22, "200 K": 0.227, "250 K": 0.23, "300 K": 0.232, "400 K": 0.235, "500 K": 0.236, "600 K": 0.236}}, "dielectric_response": {"method": "Perturbation theory in r²SCAN+rVV10 by our DFT code, on one shifted k-point, with the ions' part from the harmonic modes at Γ. One soft mode can dominate that part in a cell.", "known_error": "These weren't checked against measurements, and defect levels in a quenched cell's gap can inflate them. In 99 chalcogenide cells the electronic constant was a median 6% above that of a method in VASP, and the static one 9%. In this cell, the program warned that the k-points may be too few for this response.", "electronic_dielectric_constant": 14.9, "static_dielectric_constant": 21.8, "mean_born_charges_e": {"As": -0.51, "Ge": 1.81, "Se": -2.06}}, "run_times": ["r²SCAN+rVV10 relaxation, perturbation theory with a field and Allen–Feldman sums in our DFT code (100 atoms): 973 s on 16 vCPUs (AMD EPYC)."]}